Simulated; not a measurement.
{"formula": "AgZrO(PO4)", "space_group": "C2/c", "property": "spin–orbit splittings at the band edges", "method": {"name": "r²SCAN with spin–orbit coupling", "program": "dft", "known_error": "In our tests on 11 semiconductors with no atom heavier than tellurium, r²SCAN's split-off energies were typically 5% under the measured ones (in Carrier and Wei, arXiv:cond-mat/0403409), while its gaps are usually too narrow, and its spin splittings have had only one test against measurement (Sakano et al., arXiv:1205.3005)."}, "notes": ["The bands, and so the gap, were made self-consistent with spin–orbit coupling, with no atom moved.", "The crystal has an inversion, which with time reversal keeps every level twofold, so no band's spins are split.", "The remaining notes are on the crystal's structure and ground state.", "r²SCAN puts Cu's and Ag's filled d levels too high, so such a compound's gap is typically 0.8 to 1.5 eV too narrow, and can close."], "structure": {"cell": {"a": 7.148, "b": 8.741, "c": 7.641, "beta": 116.9}, "sites": [["Ag", "4e", 0, 0.3264, 0.25], ["Zr", "4a", 0, 0, 0], ["P", "4e", 0, 0.6748, 0.25], ["O", "4e", 0, 0.0749, 0.25], ["O", "8f", 0.0736, 0.224, 0.6281], ["O", "8f", 0.1792, 0.4317, 0.8863]], "relaxed_in": "r²SCAN", "starting_structure": "a calculated one from the Alexandria database"}, "values": {"r²SCAN_gap_without_the_coupling_eV": 3.45, "r²SCAN_gap_with_the_coupling_eV": 3.39, "valence_top_at": "Γ", "conduction_bottom_at": "Γ", "valence_spin_splitting_meV": 0, "valence_spin_splitting_coefficient_α_eV_Å": 0, "conduction_spin_splitting_meV": 0, "conduction_spin_splitting_coefficient_α_eV_Å": 0}, "ground_state": {"method": "r²SCAN", "program": "dft", "energy_above_hull_meV_per_atom": 39, "magnetic_order": "none"}, "notes_on_the_results": {"notes": ["Without the coupling, neither edge is a threefold level that lies clear of the other bands, so no split-off energy is given."]}, "run_times": {"this_property": ["r²SCAN+SOC single point with band energies (16 atoms, 45 k-points, with a search for the band edges over many further k-points): 20 s on 16 vCPUs (AMD EPYC)."]}}